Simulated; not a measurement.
{"formula": "LaRhO3", "space_group": "Pnma", "property": "the gap and the moments in a hybrid functional", "method": {"name": "a hybrid functional, starting from the crystal as relaxed in r²SCAN", "program": "dft", "settings": {"hybrid": "r2SCANh"}, "run_in": "r²SCANh", "as_run": ["The DFT code calculated the crystal as relaxed in r²SCAN, with no atom moved, in r²SCANh, which has 10% exact exchange at every range, with the rest of exchange and correlation from r²SCAN."], "in_general": "Bands and any moments are made self-consistent in the hybrid from the ground state's magnetic order, with atoms held and without spin–orbit coupling. The less a crystal screens, the more exact exchange it needs. In our tests against 125 nonmagnetic solids' measured gaps, HSE06 was mostly nearer where PBE0 gave under 5 eV, which averaged 0.5 too wide. PBE0 was nearer above. Beyond 6.5 eV both fell short. The DFT code gives the levels and the moments, and our own scripts find the band edges among them."}, "notes": ["The DFT code calculated the crystal as relaxed in r²SCAN, with no atom moved, in r²SCANh, which has 10% exact exchange at every range, with the rest of exchange and correlation from r²SCAN."], "structure": {"cell": {"a": 5.751, "b": 7.904, "c": 5.516}, "sites": [["La", "4c", 0.0616, 0.25, 0.4843], ["Rh", "4a", 0, 0, 0], ["O", "4c", 0.4759, 0.25, 0.5966], ["O", "8d", 0.2004, 0.5493, 0.6951]], "relaxed_in": "r²SCAN", "starting_structure": "a measured one from the Crystallography Open Database"}, "values": {"band_gap_by_r²SCANh_in_eV": 1.72}, "notes_on_the_results": {"notes": ["Band gap (r²SCANh): 1.72 eV, direct, at Γ. r²SCAN's own gap is 0.84 eV, and direct."]}, "run_times": {"this_calculation": ["r²SCANh single point (20 atoms, 64 k-points): 46 s on 16 vCPUs (AMD EPYC).", "r²SCANh single point with band energies (20 atoms, 64 k-points, bands at 1 k-point): 31 s on 16 vCPUs (AMD EPYC).", "Together these used 21 vCPU-minutes."]}}